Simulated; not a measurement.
{"formula": "YCo2ZnGe2", "space_group": "P-3m1", "property": "orbital make-up of the electronic states", "method": {"name": "r²SCAN, with Löwdin's projections of the states", "program": "our DFT code", "known_error": "In our tests on 61 crystals, our DFT code and VASP agreed within 0.05 eV on a centre and 1 point on a share nine times in ten, but another choice of orbitals often changes a share by 10 to 60% of itself, and typically moves a centre by 0.1 eV, or by 0.3 for an early metal's d and 0.7 for a metal's p."}, "notes": ["Our DFT code projects the states on free atoms' orbitals, made orthogonal by Löwdin's method, and our own script averages over energy, so counts and shares are approximate.", "A shell's centre is the mean energy of the middle 80% of its filled states, over all its element's atoms, and its marks are the means around their 10% and 90% points. Its count includes its share of the bonds, so a formally empty shell has one too.", "In our tests against measurement (in arXiv:1505.05245 and arXiv:2007.11150), r²SCAN put the d states of Zn and Cd 1.6 to 3.2 eV too high.", "Energies are from the Fermi level, and states are counted down to −12 eV, or −17 for Y 4d, Zn 3d, Ge 4s and Ge 4p. A shell may have gaps between its marks, so its centre is a mean and needn't be a level. Weight in a distant band can pull a mark far out, and the centre too.", "Densities of states are of both spins, and are converged to about 5%, except beside narrow peaks and in dips. Those at the Fermi level are averaged over about 0.1 eV, so beside a steep edge they take in its tail.", "The rest of the states lies in shells that aren't named, such as most elements' outer s, or in no orbital, as between the atoms. Most metals' empty p shells aren't projected on, so their neighbours' counts and shares take in part of that weight.", "The d shell of Y is wide enough to take in part of the neighbours' states, so its weight in the filled states and at the Fermi level can be too high.", "The remaining notes are on the crystal's structure and ground state.", "r²SCAN puts the magnetic metals Cr, Fe and Co too low in energy beside many of their compounds, so one that has been made can seem unstable, most of all where that element is among its competing phases."], "caution": "The crystal's structure or ground state is in some doubt; see the notes after the results.", "structure": {"cell": {"a": 4.022, "c": 6.645}, "sites": [["Y", "1a", 0, 0, 0], ["Co", "2d", "1/3", "2/3", 0.366], ["Zn", "1b", 0, 0, 0.5], ["Ge", "2d", "1/3", "2/3", 0.7268]], "relaxed_in": "r²SCAN", "starting_structure": "a calculated one from the Alexandria database"}, "values": {"filled_shells": {"Y 4d": {"electrons_per_atom": 2.2, "centre_eV": -2.64, "lower_mark_eV": -8.0, "upper_mark_eV": -0.5}, "Co 3d": {"electrons_per_atom": 8.1, "centre_eV": -1.84, "lower_mark_eV": -3.8, "upper_mark_eV": -0.6}, "Zn 3d": {"electrons_per_atom": 9.9, "centre_eV": -7.76, "lower_mark_eV": -8.1, "upper_mark_eV": -7.2}, "Ge 4s": {"electrons_per_atom": 1.4, "centre_eV": -9.37, "lower_mark_eV": -11.0, "upper_mark_eV": -5.3}, "Ge 4p": {"electrons_per_atom": 3.3, "centre_eV": -3.58, "lower_mark_eV": -6.5, "upper_mark_eV": -1.4}}, "states_at_the_fermi_level_per_eV_per_atom": 0.51, "mean_states_per_eV_per_atom_in_ranges_from_the_fermi_level": {"−1.5 to 0 eV": 0.91, "−0.3 to 0 eV": 0.5, "0 to 0.3 eV": 0.53, "0 to 1.5 eV": 0.51}, "shares_at_the_fermi_level_percent": {"Co 3d": 62, "Ge 4p": 15, "Y 4d": 15, "Ge 4s": 2, "the rest": 6}, "states_at_the_fermi_level_per_eV_per_atom_of_its_element": {"Y 4d": 0.44, "Co 3d": 0.94, "Zn 3d": 0.014, "Ge 4s": 0.025, "Ge 4p": 0.22}}, "ground_state": {"method": "r²SCAN", "program": "our DFT code", "energy_above_hull_meV_per_atom": 61, "magnetic_order": "antiferromagnetic"}, "notes_on_the_results": {"notes": ["Within 1.5 eV of the Fermi level the density of states, per eV and atom and averaged over about 0.1 eV, is highest (1.40) at −1.10 eV. It stays above half of that from −2.33 to −0.38 eV, which reaches beyond those 1.5 eV. Within 1.5 eV of the Fermi level it is lowest (0.24) at the upper end of that range.", "The remaining notes are on the crystal's structure and ground state.", "DFT often gives a metal weak moments that the real one lacks, so this one's may not be real.", "In its magnetic order, a distortion strains the crystal by up to 0.2%, which is averaged out in the structure that is given."]}, "run_times": {"this_property": ["Our DFT code, r²SCAN single point with density of states (12 atoms, 486 k-points, 3,179-point k-mesh for the density of states, spin-polarised): 2.2 min on 16 vCPUs (AMD EPYC)."]}}